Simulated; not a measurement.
{"formula": "SrCoRuO6", "space_group": "P312", "property": "surface energy and band edges", "of": {"face": "(1 1 -2 2)", "termination": "O, with 2 O at 0.73 Å beneath it as cut"}, "method": {"name": "r²SCAN+U (U = 2.3 eV on Co) on a slab, with HSE06 for the band edges that are marked so", "program": "dft", "known_error": "Magnets with a gap are untested, and on ten faces of other crystals ionisation energies were on average 0.8 eV too low in r²SCAN and 0.4 eV off in HSE06, and up to 1.7 and 1.1 too low. No slab in those tests had a U."}, "notes": ["The slab was started in the crystal's magnetic order, and no other was tried at the face.", "The moments are sizes, for each element's outermost atoms, however deep those lie. Each is within a sphere whose radius is about 0.4 of its atom's shortest bond, so a change in that bond at the face changes the value by that alone.", "The cut isn't flat, but goes round some atoms.", "The cut breaks 6.3 Sr–O (2.53 Å), 3.2 Co–O (1.86 Å) and 3.2 Ru–O (1.88 Å) bonds per nm², for the two new faces together.", "With a U, the d or f electrons at a face may have several states, and no other was sought.", "The slab is bare and stoichiometric. A learned potential (PET-OMat) chose its cut and starting positions, from which r²SCAN+U relaxed it, with its middle held. A reconstruction may have been missed.", "The remaining notes are on the crystal's structure and ground state.", "r²SCAN+U can choose the wrong magnetic order, or give one to a crystal that really has none."], "caution": "Some of these results are doubtful; see the notes after them.", "values": {"surface_energy_J_per_m2": 0.6, "ionisation_energy_eV": 6.38, "electron_affinity_eV": 5.98, "ionisation_energy_hse06_eV": 7.06, "electron_affinity_hse06_eV": 5.95, "gap_at_face_eV": 0.4, "tensile_surface_stress_averaged_over_directions_N_per_m": 0.7, "outer_atoms_move_out_from_slab_middle_A": {"O": -0.11}, "moment_within_spheres_of_topmost_atoms_μB": {"Ru": 0.25}, "their_moment_within_spheres_in_the_crystal_μB": {"Ru": 0.58}}, "structure": {"cell": {"a": 5.022, "c": 5.294}, "sites": [["Sr", "1a", 0, 0, 0], ["Co", "1d", "1/3", "2/3", 0.5], ["Ru", "1f", "2/3", "1/3", 0.5], ["O", "6l", 0.0028, 0.3909, 0.698]], "relaxed_in": "r²SCAN+U (U = 2.3 eV on Co)", "starting_structure": "a calculated one from the Alexandria database", "slab": {"atoms": 162, "thickness_A": 16.4, "surface_cell": {"a": 8.7, "b": 14.59, "gamma": 90.0}}}, "ground_state": {"method": "r²SCAN+U", "program": "dft", "energy_above_hull_meV_per_atom": 50, "magnetic_order": "antiferromagnetic"}, "notes_on_the_results": {"notes": ["Relaxing moves O atoms by up to 1.5 Å, so the values are of a face that has rearranged, and may no longer end as it was cut.", "The band edges in HSE06 rest on its gap for the crystal, of 1.11 eV. If this gap lies between the filled and the empty d levels of Co, HSE06 may overstate it, since in pyrite it sets such levels over 1 eV farther apart than GW does (Zhang and Jiang, 2021, Front. Chem. 9, 747972).", "Another cut of this face gives 0.69 J/m².", "The remaining notes are on the crystal's structure and ground state.", "The crystal has moments on Ru, which has no U, and in our tests on such compounds the gap in r²SCAN+U was typically a third of HSE06's.", "The ground state leaves out spin–orbit coupling, which is strong on Ru, and can change or remove the moments, and with them the order and any gap."]}, "run_times": {"this_property": ["The learned potential PET-OMat, first guess at the structure, which DFT may not use (18 atoms): 10 s on 4 vCPUs (AMD EPYC).", "The learned potential PET-OMat, screening and relaxations of candidate slabs, 4 runs: from 3.4 min (at most 96 atoms, 1 face) to 8.6 min (at most 200 atoms, 5 faces) on 16 vCPUs, summing to 21 min.", "r²SCAN+U relaxation in a fixed cell, 14 runs (spin-polarised, cell with vacuum): from 2.7 min (72 atoms, 10 k-points, 7 steps) to 26 min (126 atoms, 9 k-points, 14 steps) on 16 vCPUs, summing to 2.1 h.", "r²SCAN+U single point, 26 runs (spin-polarised): from 18 s (18 atoms, 180 k-points) to 20 min (108 atoms, 44 k-points, cell with vacuum) on 16 vCPUs, summing to 2.8 h.", "r²SCAN+U single point with band energies, 4 runs (bands at 14 k-points, spin-polarised, cell with vacuum): from 8.9 min (126 atoms, 12 k-points) to 22 min (162 atoms, 8 k-points) on 16 vCPUs, summing to 55 min.", "r²SCAN+U single point with band energies, 2 runs (18 atoms, bands at 1 k-point, spin-polarised): 18 s (32 k-points) and 28 s (108 k-points) on 4 vCPUs (Intel Xeon).", "HSE06 single point with band energies (18 atoms, 32 k-points, bands at 4 k-points, spin-polarised): 77 s on 16 vCPUs (AMD EPYC).", "HSE06 single point, 3 runs (4 k-points, spin-polarised, cell with vacuum): from 13 min (108 atoms) to 35 min (90 atoms) on 16 vCPUs, summing to 63 min.", "HSE06 single point, 3 runs (spin-polarised, cell with vacuum): from 24 min (108 atoms, 4 k-points) to 60 min (72 atoms, 8 k-points) on 32 vCPUs (Intel Xeon), summing to 1.9 h.", "Together these used 175 vCPU-hours.", "These runs were for 6 cuts of its faces together."]}}